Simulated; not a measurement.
{"formula": "VCr14Mn", "space_group": "Cmmm", "property": "band gap", "method": {"name": "HSE06, without phonons or spin–orbit coupling", "program": "dft", "known_error": "In our tests HSE06 closed several narrow gaps, of up to 0.3 eV, and an optical one of 0.75 eV. A zero can also be false where the real crystal has a lower symmetry."}, "notes": ["The remaining notes are on the crystal's structure and ground state.", "r²SCAN puts the magnetic metals Cr, Fe and Co too low in energy beside many of their compounds, so one that has been made can seem unstable, most of all where that element is among its competing phases.", "r²SCAN can give a metal moments that are too large, or that the real one lacks, and can choose the wrong order.", "r²SCAN's large moments on Cr made several metals' volumes over 5% too large in our tests."], "structure": {"cell": {"a": 5.929, "b": 8.386, "c": 8.387}, "sites": [["V", "2a", 0, 0, 0], ["Cr", "2c", 0.5, 0, 0.5], ["Cr", "2d", 0, 0, 0.5], ["Cr", "4e", 0.25, 0.25, 0], ["Cr", "4f", 0.25, 0.25, 0.5], ["Cr", "8n", 0, 0.2514, 0.2504], ["Cr", "8o", 0.249, 0, 0.2507], ["Mn", "2b", 0.5, 0, 0]], "relaxed_in": "r²SCAN", "starting_structure": "a calculated one from the Alexandria database"}, "values": {"band_gap_eV": 0.0}, "ground_state": {"method": "r²SCAN", "program": "dft", "energy_above_hull_meV_per_atom": 19, "band_gap_eV": 0.0, "magnetic_order": "ferrimagnetic"}, "notes_on_the_results": {"notes": ["Neither spin has a gap at the Fermi level in HSE06."]}, "run_times": {"this_property": ["HSE06 single point with band energies (16 atoms, 108 k-points, bands at 8 k-points, spin-polarised): 2.0 min on 16 vCPUs (AMD EPYC).", "HSE06 single point (16 atoms, 108 k-points, spin-polarised): 72 s on 16 vCPUs (AMD EPYC).", "Together these used 51 vCPU-minutes."]}}